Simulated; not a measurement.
{"formula": "ScTi3S6", "space_group": "P-1", "property": "Bader charges", "method": {"name": "r²SCAN, with Bader's analysis of the density", "program": "our DFT code", "known_error": "In our tests on over 100 crystals, our DFT code's and VASP's mean charges of an element differed by 0.01 e in the median, and by about 0.3 e at most, in perchlorates, where our DFT code's match a calculation with all the electrons."}, "notes": ["A Bader charge is not an oxidation state: in a salt it's usually smaller, and in an alloy it also counts how the atoms share the space.", "Our own script averages the atoms' charges, and gives any maximum of the density on a bond between two like atoms of a non-metal or metalloid to those atoms.", "Electrons between the atoms, as in an electride, count as an atom's unless the density has a maximum there."], "caution": "The crystal's structure or ground state is in some doubt; see the notes after the results.", "values": {"mean_charges_e": {"Sc": 1.84, "Ti": 1.72, "S": -1.17}, "mean_basin_volumes_Å3": {"Sc": 10.2, "Ti": 9.4, "S": 25.6}}, "structure": {"cell": {"a": 5.995, "b": 6.013, "c": 7.017, "alpha": 65.45, "beta": 65.17, "gamma": 60.19}, "sites": [["Sc", "1a", 0, 0, 0], ["Ti", "1h", 0.5, 0.5, 0.5], ["Ti", "2i", 0.1605, 0.1911, 0.4892], ["S", "2i", 0.0909, 0.4174, 0.742], ["S", "2i", 0.2401, 0.9074, 0.2702], ["S", "2i", 0.4183, 0.762, 0.732]], "relaxed_in": "r²SCAN", "starting_structure": "a calculated one from the Open Quantum Materials Database"}, "ground_state": {"method": "r²SCAN", "program": "our DFT code", "energy_above_hull_meV_per_atom": 29, "magnetic_order": "antiferromagnetic"}, "notes_on_the_results": {"notes": ["The remaining notes are on the crystal's structure and ground state.", "The crystal's relaxation began in space group R-3 with 10 atoms in the primitive cell, and didn't keep that symmetry.", "DFT often gives a metal weak moments that the real one lacks, so this one's may not be real.", "Against the structure on which the magnetic orders were first compared, the lowest one's relaxation shifts atoms by up to 0.11 Å.", "The ground state's bands, in r²SCAN, touch or overlap only slightly, and that functional can close a real gap."]}, "run_times": {"this_property": ["Our DFT code, r²SCAN single point with Bader charges (20 atoms, 392 k-points, spin-polarised): 4.0 min on 16 vCPUs (AMD EPYC)."]}}